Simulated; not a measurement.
{"formula": "C9H18S2Te", "space_group": "P2_1", "property": "spontaneous polarisation and its reversal", "method": {"name": "r²SCAN+rVV10, with a search for a non-polar structure from which the Berry phase could be followed, at 0 K", "program": "The DFT code, with our own scripts for that search", "known_error": "In our tests on eight crystals a second program repeated the reference's energy within about 4 meV per atom, but those references all had sound paths to their crystals, and lay less than 200 meV per atom above them."}, "notes": ["The reference was relaxed with its symmetry held, and is given with its own axes, origin and order of sites.", "References were sought only in the crystal's primitive cell. An antipolar order that needs a larger cell wasn't tried, and could lie far lower, even below the crystal.", "The values leave out spin–orbit coupling.", "The remaining notes are on the crystal's structure and ground state.", "In a crystal of molecules, the gap in r²SCAN+rVV10 was typically 35 to 45% narrower than by G₀W₀ in our tests."], "caution": "Some of these results are doubtful; see the notes after them.", "values": {"spontaneous_polarisation_μC_per_cm2": null, "switching_barrier_upper_bound_meV_per_atom": null, "polar_well_depth_upper_bound_meV_per_atom": null, "ideal_switching_field_upper_bound_MV_per_cm": null, "reference_energy_above_the_crystal_meV_per_atom": 421, "reference_structure": {"space_group": "P2_1/m", "cell": {"a": 8.149, "b": 5.105, "c": 13.766, "beta": 95.05}, "sites": [["C", "2e", 0.0056, 0.25, 0.2382], ["C", "2e", 0.2522, 0.25, 0.447], ["C", "2e", 0.3773, 0.25, 0.3753], ["C", "2e", 0.5083, 0.25, 0.8293], ["C", "2e", 0.5694, 0.25, 0.6377], ["C", "2e", 0.6723, 0.25, 0.8573], ["C", "2e", 0.7358, 0.25, 0.9565], ["C", "4f", 0.12, 0.6151, 0.8296], ["H", "2e", 0.1281, 0.25, 0.2125], ["H", "2e", 0.35, 0.25, 0.2971], ["H", "2e", 0.4191, 0.25, 0.8843], ["H", "2e", 0.5064, 0.25, 0.4016], ["H", "2e", 0.5322, 0.25, 0.5606], ["H", "2e", 0.6506, 0.25, 0.0122], ["H", "2e", 0.6976, 0.25, 0.6638], ["H", "2e", 0.7549, 0.25, 0.1953], ["H", "2e", 0.7615, 0.25, 0.8037], ["H", "2e", 0.8672, 0.25, 0.976], ["H", "4f", 0.0632, 0.6773, 0.2896], ["H", "4f", 0.1571, 0.0511, 0.8815], ["H", "4f", 0.2622, 0.0786, 0.4952], ["H", "4f", 0.4849, 0.6769, 0.859], ["Te", "2e", 0.991, 0.25, 0.3949], ["S", "2e", 0.1983, 0.25, 0.0147], ["S", "2e", 0.4136, 0.25, 0.7127]]}}, "structure": {"cell": {"a": 7.687, "b": 5.427, "c": 13.693, "beta": 94.34}, "sites": [["C", "2a", 0.0027, 0, 0.3649], ["C", "2a", 0.0267, 0.6839, 0.2284], ["C", "2a", 0.0735, 0.2705, 0.6862], ["C", "2a", 0.2636, 0.8415, 0.059], ["C", "2a", 0.3023, 0.2311, 0.4501], ["C", "2a", 0.3778, 0.326, 0.3574], ["C", "2a", 0.4182, 0.9149, 0.1288], ["C", "2a", 0.4467, 0.1917, 0.1329], ["C", "2a", 0.4561, 0.6943, 0.6658], ["H", "2a", 0.0297, 0.1394, 0.3103], ["H", "2a", 0.0214, 0.0069, 0.7999], ["H", "2a", 0.0783, 0.1196, 0.6328], ["H", "2a", 0.0868, 0.5798, 0.5856], ["H", "2a", 0.1657, 0.6682, 0.25], ["H", "2a", 0.2092, 0.3087, 0.7117], ["H", "2a", 0.2023, 0.3566, 0.4735], ["H", "2a", 0.2592, 0.643, 0.0466], ["H", "2a", 0.2659, 0.9322, 0.9878], ["H", "2a", 0.2788, 0.306, 0.2964], ["H", "2a", 0.3267, 0.2867, 0.149], ["H", "2a", 0.3499, 0.7384, 0.6109], ["H", "2a", 0.4033, 0.2162, 0.5107], ["H", "2a", 0.4009, 0.8427, 0.2021], ["H", "2a", 0.4033, 0.5238, 0.3652], ["H", "2a", 0.4821, 0.26, 0.062], ["H", "2a", 0.4629, 0.3261, 0.8938], ["H", "2a", 0.4742, 0.4943, 0.6653], ["Te", "2a", 0.0103, 0.9422, 0.1064], ["S", "2a", 0.2059, 0.9263, 0.4359], ["S", "2a", 0.3753, 0.7883, 0.7812]], "relaxed_in": "r²SCAN+rVV10", "starting_structure": "a measured one from the Crystallography Open Database"}, "ground_state": {"method": "r²SCAN+rVV10", "program": "dft", "energy_above_hull_meV_per_atom": 97, "magnetic_order": "none"}, "notes_on_the_results": {"notes": ["No polarisation or barrier is given. The reference is a non-polar structure halfway to the reversed crystal, but it has no gap, or one under 0.15 eV, in r²SCAN+rVV10 (whose gaps are usually too narrow). Each atom is taken straight to a nearby place of its kind in the reversed copy, so routes on which a group turns far, and most on which layers slide, aren't tried.", "The reference lies so high that it says little of how firmly the crystal is polar, and no depth is given for the polar well.", "The search went on to far references, which take a large shear, or a shift of over 1.2 Å for some atom or 0.56 Å as a root mean square, but any that DFT was given couldn't be relaxed, or changed too far as it relaxed."]}, "run_times": {"this_property": ["r²SCAN+rVV10 relaxation, 6 runs (60 atoms): from 21 s (150 k-points, 2 steps) to 2.5 min (168 k-points, 9 steps) on 16 vCPUs, summing to 7.2 min.", "r²SCAN+rVV10 relaxation, unconverged (60 atoms, 24 k-points, 30 steps): 92 s on 16 vCPUs (AMD EPYC).", "Together these used 2.3 vCPU-hours."]}}